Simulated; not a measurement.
{"step": "Ti(N(CH3)2)3(Cp)* → Ti(N(CH3)2)3* + (Cp)*", "abbreviations": {"Cp": "cyclopentadienyl, C5H5"}, "face": "C54-TiSi₂(131)", "about": "Part of a network of reactions for the thermal atomic layer deposition of TiSi2 on itself. The slab was cut from the crystal at rev-vdW-DF2's lattice (a = 4.805, b = 8.267, c = 8.541 Å), and is 7.5 Å thick, with its lowest 50% of atoms held and Si and Ti outermost. In rev-vdW-DF2 its surface energy is 10% above that of the lowest face that was tried, (111), at chemical potentials midway between those of the film's equilibria with its two neighbouring solids. In rev-vdW-DF2's tests of this slab with Cl, CO and an adatom, a finer k-mesh than the energies' moved an energy of adsorption by up to 0.01 eV (0.8%), a wider cell (where the site was the same) by 0.008 eV (0.5%), and more held layers by 0.01 eV (0.7%), where the percentages are of those energies' mean size. By rev-vdW-DF2's static energies this ending would take up more Si even at the film's Si-poor limit, so a lone fragment here binds to a face that would probably be partly covered. The film is taken to be this form of the crystal, though it may grow in another, or be amorphous.", "method": "Plane-wave PAW DFT in our DFT code. rev-vdW-DF2 made the structures and vibrations, from starts that learned potentials proposed, and r²SCAN+rVV10, optB88-vdW and RPBE are single points on those structures. optB88-vdW is close kin to rev-vdW-DF2, so their agreement shows little, and RPBE has no dispersion, so it binds large fragments too weakly. A star marks what is adsorbed. Each fragment is alone in its cell on a clean face, where a film that grows is crowded and rough. Energies are electronic, with no zero-point energy unless they say so. The slab is Ti40Si80, with its lowest 60 atoms held, in a cell of 1.84 nm² by 27.5 Å, with a dipole correction. Its k-mesh is 2×2 shifted for structures and 3×3 for energies, which are extrapolated from a Gaussian smearing of 0.2 eV. Each energy had a search for lower electronic states. rev-vdW-DF2's also tested for a magnet, and the other methods have spin only where it found one. Wavenumbers are with the slab held still, so by the reduced mass the stretch of a bond to one of its atoms is too low, by up to about half where that atom is much the lighter. Reactants and products are each at their lowest found, and apart, from runs that aren't among those timed here. For a metal complex that any cycle doses, a whole silane, H2, O2, O3 and N2O, that is only among the forms in which it lands from the gas. Free molecules and solids were relaxed in rev-vdW-DF2 too, in cells and meshes of their own, and each method has one cutoff for them and the slab. Atoms count as bonded within 1.22 times the sum of their covalent radii plus 0.1 Å, and hollows of different stacking aren't told apart.", "search": "The learned potential PET-MAD began 32 scans, and refined the lowest, which it also tried at 24 other places. Another learned potential climbed from 32 copies of the lowest tops. DFT tried 4 of the lowest paths, and a lower one may exist. Moves between sites and conformers are taken to be faster than the step. One calculator jumped between all these structures, which is the likely cause of any warning on its trajectory's energy.", "known_errors": ["Against 15 barriers of small molecules on Ru, Rh, Ir and NiAl, derived from measurements (three are those of functionals that match molecular beams, one of them RPBE), the mean absolute error was 0.41 eV (46% of the mean size) in rev-vdW-DF2, 0.50 (55%) in r²SCAN+rVV10, 0.35 (39%) in optB88-vdW and 0.16 (18%) in RPBE. On average rev-vdW-DF2 put the 7 from the gas 0.56 eV (77%) too low, the 5 splittings on the surface 0.29 eV (31%) too low and the 3 recombinations 0.28 eV (22%) too high. In rev-vdW-DF2, 29 differences between them of over 0.2 eV (0.87 on average) were 58% off, and 86% had the right sign. So rev-vdW-DF2 missed our pass mark (0.2 eV and 25%, with differences under 50% off and 85% right in sign). RPBE met it. Trends between faces are barely tested. No measured case had a halogen, a precursor or a large ligand, or was on Mo or a silicide.", "In all 26 whole reactions that were checked against tabulated enthalpies (of metal halides, carbonyls and RuO₄), all four methods put the way from the gaseous precursor to the film too far uphill, by a mean 1.6 to 1.9 eV a molecule (47% to 57% of the mean size). Their spread doesn't show this error, and how it's shared among the steps is unknown.", "A random 162 steps were searched again on PET-MAD alone, about three times as hard and from another seed. In rev-vdW-DF2 its top was over 0.1 eV lower (about 14% of a typical barrier) in 24, and that much higher in 11. Only 10 of the lower ones were converged saddles that lead to the products, and those were at most 0.5 eV lower.", "As a test of the program alone, VASP made r²SCAN+rVV10 single points on the same structures for 1099 steps of smaller fragments without spin. Its barriers differed from our DFT code's by a mean 0.004 eV (0.6% of their mean size), and by at most 0.03."], "outcome": "The top is a saddle that was converged on DFT's forces, with a negative curvature along its mode. DFT relaxations from its two sides gave the structures before and after it. Those could stop at 0.05 eV/Å, so either may be a shelf and no true minimum.", "top_above_the_reactants_eV": {"rev-vdW-DF2": 0.12, "r²SCAN+rVV10": 0.16, "optB88-vdW": 0.15, "RPBE": 0.13, "range": "0.04 eV, 29% of their mean size (0.04 eV without RPBE)"}, "top_above_the_free_molecule_eV": {"rev-vdW-DF2": -1.94, "r²SCAN+rVV10": -1.95, "optB88-vdW": -1.99, "RPBE": 0.42, "range": "2.41 eV, 153% of their mean size (0.05 eV without RPBE)", "signs": "differ, but only by RPBE's"}, "reaction_energy_eV": {"rev-vdW-DF2": -2.75, "r²SCAN+rVV10": -2.89, "optB88-vdW": -2.69, "RPBE": -2.58, "range": "0.31 eV, 11% of their mean size (0.20 eV without RPBE)", "signs": "agree"}, "rates": {"about": "By transition-state theory, at kT/h over the highest in free energy of the top and the two sides, with no tunnelling, diffusion or count of equivalent paths. Where two fragments meet, a constant is per site, and is to be multiplied by both coverages. The adsorbate's atoms vibrate harmonically on a rigid slab, with imaginary modes and those under 50 cm⁻¹ raised to that, which understates the entropy of what is loosely bound.", "°C": [200, 300, 400], "forward": {"rev-vdW-DF2_zero_point_change_to_the_top_eV": 0.01, "rev-vdW-DF2_prefactor_over_the_top_at_300_°C_per_s": "2.0e+12", "log10_rate_constant_per_s": {"rev-vdW-DF2": [10.9, 11.1, 11.3], "r²SCAN+rVV10": [10.5, 10.8, 11.0], "optB88-vdW": [10.6, 10.9, 11.1], "RPBE": [10.8, 11.1, 11.3], "range": [0.4, 0.3, 0.3], "range_without_RPBE": [0.4, 0.3, 0.3]}}, "backward": {"rev-vdW-DF2_zero_point_change_to_the_top_eV": -0.02, "rev-vdW-DF2_prefactor_over_the_top_at_300_°C_per_s": "9.6e+12", "log10_rate_constant_per_s": {"rev-vdW-DF2": [-17.5, -12.2, -8.4], "r²SCAN+rVV10": [-19.4, -13.7, -9.7], "optB88-vdW": [-17.2, -11.9, -8.2], "RPBE": [-15.8, -10.7, -7.2], "range": [3.6, 3.0, 2.5], "range_without_RPBE": [2.2, 1.8, 1.5]}}, "from_the_gas": {"about": "Of an ideal gas that is trapped at every collision, and then either leaves or takes this step, on 15 sites a nm².", "collisions_per_site_and_s_at_10_Pa": [5200.0, 4700.0, 4300.0], "log10_chance_per_collision": {"rev-vdW-DF2": [0.0, 0.0, 0.0], "r²SCAN+rVV10": [0.0, 0.0, 0.0], "optB88-vdW": [0.0, 0.0, 0.0], "RPBE": [-12.7, -11.7, -11.0], "range": [12.7, 11.7, 11.0], "range_without_RPBE": [0.0, 0.0, 0.0]}}}, "in_rev-vdW-DF2": {"apart": {"Ti(N(CH3)2)3(Cp)*": "Ti to 1 Si and 1 Ti; N to 1 Ti; C to 1 Ti (×5)", "Ti(N(CH3)2)3*": "Ti to 3 Si and 2 Ti; C to 1 Ti; H to 1 Ti; N to 1 Ti (×2)", "(Cp)*": "C to 1 Ti (×5)"}, "along_the_path": {"before": {"eV_against_the_top_on_the_structures_mesh": -0.09, "parting_Ti1–C35_Å": 2.32, "bonded": "Ti to 1 Ti; N to 1 Ti; C to 1 Ti (×5)"}, "top": {"eV_against_the_top_on_the_structures_mesh": 0.0, "parting_Ti1–C35_Å": 2.96, "bonded": "Ti to 1 Ti; N to 1 Ti; C to 1 Ti (×5)"}, "after": {"eV_against_the_top_on_the_structures_mesh": -2.58, "parting_Ti1–C35_Å": 6.4, "bonded": "Ti to 2 Si and 3 Ti; N to 1 Ti (×2); C to 1 Ti (×5)"}}, "at_the_top": {"bonds_to_the_slab_Å": {"Ti1–Ti(s)": [3.13], "N24–Ti(s)": [2.21], "C29–Ti(s)": [2.45], "C31–Ti(s)": [2.45], "C33–Ti(s)": [2.36], "C35–Ti(s)": [2.31], "C37–Ti(s)": [2.4]}, "own_bonds_Å": {"Ti1–N6": 1.92, "C2–N6": 1.46, "N6–C7": 1.46, "Ti1–N15": 1.88, "C11–N15": 1.46, "N15–C16": 1.45, "Ti1–N24": 2.05, "C20–N24": 1.48, "N24–C25": 1.48, "C29–C31": 1.42, "C31–C33": 1.42, "C33–C35": 1.43, "Ti1–H36": 2.07, "C29–C37": 1.42, "C35–C37": 1.43}, "bader_charge_e": -0.35, "bader_charges_e": {"Ti1": 1.72, "C2": 0.34, "N6": -1.09, "C7": 0.34, "C11": 0.3, "N15": -1.13, "C16": 0.34, "C20": 0.29, "N24": -1.18, "C25": 0.26, "C29": -0.12, "C31": -0.13, "C33": -0.15, "C35": -0.19, "C37": -0.15}, "work_function_eV": {"clean": 4.37, "with_it": 3.42}, "d_band_centre_of_the_bonded_atoms_when_clean_eV": 0.95, "largest_move_of_a_slab_atom_Å": 0.32, "wavenumbers_cm-1": "44i 43 49 64 77 84 95 99 114 120 122 132 145 163 184 189 199 204 217 222 227 244 270 272 292 300 306 334 338 340 350 362 445 493 552 573 588 595 753 767 788 808 832 873 874 877 912 917 940 1007 1009 1032 1032 1037 1045 1046 1048 1054 1077 1091 1103 1110 1115 1127 1135 1189 1218 1225 1235 1340 1351 1368 1381 1383 1394 1395 1399 1402 1405 1408 1410 1414 1417 1420 1427 1432 1436 1440 1444 1450 1453 2857 2859 2862 2869 2871 2878 2887 2902 2904 2906 2917 2918 2938 2944 2976 2999 3018 3026 3036 3126 3135 3143 3146", "structure_Å": "Ti1 0.00 0.00 2.72; C2 0.02 -0.37 5.69; H3 -0.42 0.30 6.46; H4 0.03 -1.39 6.11; H5 1.06 -0.05 5.52; N6 -0.76 -0.30 4.46; C7 -2.15 -0.64 4.73; H8 -2.57 0.02 5.51; H9 -2.77 -0.54 3.83; H10 -2.24 -1.69 5.08; C11 2.13 -1.48 3.43; H12 1.22 -2.10 3.41; H13 2.53 -1.51 4.47; H14 2.86 -1.97 2.75; N15 1.86 -0.12 3.00; C16 3.02 0.74 3.11; H17 3.85 0.34 2.50; H18 3.36 0.81 4.16; H19 2.81 1.75 2.73; C20 -2.33 1.97 2.81; H21 -3.05 1.21 2.50; H22 -2.27 1.99 3.91; H23 -2.71 2.95 2.46; N24 -1.00 1.72 2.22; C25 -0.09 2.75 2.77; H26 0.93 2.63 2.40; H27 -0.10 2.74 3.88; H28 -0.42 3.76 2.43; C29 -1.79 -4.81 2.39; H30 -1.66 -5.89 2.50; C31 -3.04 -4.13 2.36; H32 -4.02 -4.59 2.48; C33 -2.79 -2.74 2.23; H34 -3.53 -1.95 2.21; C35 -1.37 -2.57 2.21; H36 -0.86 -1.66 1.84; C37 -0.76 -3.85 2.33; H38 0.31 -4.06 2.37; Ti(s) -1.09 1.24 0.06; Ti(s) -1.91 -3.65 0.24"}}, "notes": ["Ti(N(CH3)2)3(Cp)* is taken as it lands from the gas, with no full bond from its Ti to the slab. A form with one may be much lower, and may be the one in which it lands on another face.", "Whatever has over nine atoms other than H is in a wider cell than the rest. Each energy is taken against its own cell's clean slab.", "In RPBE the reactant lies above the free molecule at this structure, so that method's rates here mean little."], "doubts": ["Some of these results are doubtful; see the notes after them."], "notes_on_the_results": {"doubts": ["Ti(N(CH3)2)3(Cp)* has a ring that lies on the slab, and holds its Ti by only one carbon, so it's well on the way to splitting."]}, "run_times": ["a search for a fragment's poses with the learned potential PET-MAD (158 atoms): 2,638 s on 16 vCPUs (Intel Xeon).", "a search for a step's saddles with the learned potential PET-MAD (158 atoms): 2,632 s on 16 vCPUs (AMD EPYC).", "rev-vdW-DF2 search for a saddle and its ends in our DFT code, with the learned potential PET-MAD choosing the steps, 2 runs (158 atoms): 2,036 to 5,802 s each on 16 vCPUs (AMD EPYC, Intel Xeon).", "rev-vdW-DF2 relaxation of a slab in our DFT code (120 atoms): 102 s on 16 vCPUs (AMD EPYC).", "rev-vdW-DF2 single point on a slab in our DFT code, with a search for lower electronic states, 3 runs (120 to 158 atoms): 76 to 1,049 s each on 16 vCPUs (AMD EPYC, Intel Xeon).", "r²SCAN+rVV10 single point on a slab in our DFT code, with a search for lower electronic states, 2 runs (120 to 158 atoms): 217 to 309 s each on 16 vCPUs (AMD EPYC).", "optB88-vdW single point on a slab in our DFT code, with a search for lower electronic states, 2 runs (120 to 158 atoms): 125 to 145 s each on 16 vCPUs (AMD EPYC).", "RPBE single point on a slab in our DFT code, with a search for lower electronic states, 2 runs (120 to 158 atoms): 77 to 221 s each on 16 vCPUs (AMD EPYC, Intel Xeon).", "searches for saddles and their ends with a learned potential, and not DFT (158 atoms): 43 s on one shared H100.", "rev-vdW-DF2 force constants of an adsorbate by finite differences in our DFT code, 7 runs (158 atoms): 902 to 4,051 s each on 16 vCPUs (AMD EPYC, Intel Xeon)."]}